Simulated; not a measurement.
{"formula": "Ta2PdTe6", "space_group": "C2/m", "property": "band gap", "method": {"name": "HSE06, without phonons or spin–orbit coupling, but for the values that name the coupling", "program": "dft", "known_error": "In our tests HSE06 closed several narrow gaps, of up to 0.3 eV, and an optical one of 0.75 eV. A zero can also be false where the real crystal has a lower symmetry."}, "notes": ["The calculation keeps the crystal's symmetry, so it could miss a gap that needs orbitals or charges to order, or atoms to pair."], "values": {"band_gap_eV": 0.0, "band_gap_with_spin_orbit_eV": 0.0}, "structure": {"cell": {"a": 13.697, "b": 3.595, "c": 11.284, "beta": 116.92}, "sites": [["Pd", "2a", 0, 0, 0], ["Ta", "4i", 0.3257, 0, 0.7134], ["Te", "4i", 0.0016, 0, 0.2347], ["Te", "4i", 0.2146, 0, 0.1233], ["Te", "4i", 0.3378, 0, 0.4596]], "relaxed_in": "r²SCAN+rVV10", "starting_structure": "a calculated one from the Alexandria database"}, "ground_state": {"method": "r²SCAN+rVV10", "program": "dft", "energy_above_hull_meV_per_atom": 18, "band_gap_eV": 0.0, "band_gap_with_spin_orbit_eV": 0.0, "magnetic_order": "none"}, "notes_on_the_results": {"notes": ["The valence and conduction bands overlap, by at least 0.27 eV.", "When HSE06 is made self-consistent with spin–orbit coupling, any gap is still under 0.05 eV."]}, "run_times": {"this_property": ["HSE06 single point with band energies (9 atoms, 54 k-points, bands at 8 k-points): 44 s on 16 vCPUs (Intel Xeon).", "HSE06 single point (9 atoms, 54 k-points): 42 s on 16 vCPUs (Intel Xeon).", "HSE06+SOC single point with band energies (9 atoms, 54 k-points, bands at 2 k-points): 5.2 min on 32 vCPUs (Intel Xeon).", "Together these used 3.1 vCPU-hours."]}}